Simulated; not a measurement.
{"formula": "C13H20N2O", "space_group": "P-1", "property": "spin–orbit splittings at the band edges", "method": {"name": "r²SCAN with spin–orbit coupling", "program": "dft", "known_error": "In our tests on 11 semiconductors with no atom heavier than tellurium, r²SCAN's split-off energies were typically 5% under the measured ones (in Carrier and Wei, arXiv:cond-mat/0403409), while its gaps are usually too narrow, and its spin splittings have had only one test against measurement (Sakano et al., arXiv:1205.3005)."}, "notes": ["The bands, and so the gap, were made self-consistent with spin–orbit coupling, with no atom moved.", "The crystal has an inversion, which with time reversal keeps every level twofold, so no band's spins are split.", "Coordinates of k are in the reciprocal axes of the conventional cell.", "The remaining notes are on the crystal's structure and ground state.", "In a crystal of molecules, the gap in r²SCAN+rVV10 was typically 35 to 45% narrower than by G₀W₀ in our tests."], "structure": {"cell": {"a": 6.942, "b": 8.027, "c": 10.861, "alpha": 89.12, "beta": 87.48, "gamma": 67.04}, "sites": [["C", "2i", 0.096, 0.2055, 0.2237], ["C", "2i", 0.1454, 0.7056, 0.7964], ["C", "2i", 0.1772, 0.6053, 0.9201], ["C", "2i", 0.1994, 0.2007, 0.4363], ["C", "2i", 0.2024, 0.3397, 0.2365], ["C", "2i", 0.1994, 0.3736, 0.3754], ["C", "2i", 0.2043, 0.8081, 0.2443], ["C", "2i", 0.2061, 0.9217, 0.3525], ["C", "2i", 0.2297, 0.8514, 0.8047], ["C", "2i", 0.2637, 0.5712, 0.6937], ["C", "2i", 0.2653, 0.9331, 0.9078], ["C", "2i", 0.3328, 0.0709, 0.8671], ["C", "2i", 0.3373, 0.0689, 0.7401], ["H", "2i", 0.0769, 0.8745, 0.183], ["H", "2i", 0.0598, 0.4899, 0.4044], ["H", "2i", 0.081, 0.6926, 0.9946], ["H", "2i", 0.0857, 0.2262, 0.514], ["H", "2i", 0.1252, 0.4639, 0.1849], ["H", "2i", 0.137, 0.4872, 0.9151], ["H", "2i", 0.1672, 0.1151, 0.1456], ["H", "2i", 0.1956, 0.6838, 0.2798], ["H", "2i", 0.2147, 0.4575, 0.6941], ["H", "2i", 0.2409, 0.6332, 0.6024], ["H", "2i", 0.2436, 0.8974, 1.0019], ["H", "2i", 0.2648, 0.9062, 0.6132], ["H", "2i", 0.3412, 0.5585, 0.9439], ["H", "2i", 0.3529, 0.7728, 0.1916], ["H", "2i", 0.3347, 0.3999, 0.4019], ["H", "2i", 0.3535, 0.1162, 0.4694], ["H", "2i", 0.3634, 0.2763, 0.1995], ["H", "2i", 0.3757, 0.1585, 0.9245], ["H", "2i", 0.3833, 0.1483, 0.6731], ["H", "2i", 0.4312, 0.5168, 0.7094], ["O", "2i", 0.2689, 0.8473, 0.4526], ["N", "2i", 0.15, 0.1012, 0.3386], ["N", "2i", 0.2755, 0.9356, 0.7035]], "relaxed_in": "r²SCAN+rVV10", "starting_structure": "a measured one from the Crystallography Open Database"}, "values": {"r²SCAN_gap_without_the_coupling_eV": 4.4, "r²SCAN_gap_with_the_coupling_eV": 4.4, "valence_top_at": "near k = (0.5, 0.5, 0.46)", "conduction_bottom_at": "near k = (0.42, 0.62, 0)", "valence_spin_splitting_meV": 0, "valence_spin_splitting_coefficient_α_eV_Å": 0, "conduction_spin_splitting_meV": 0, "conduction_spin_splitting_coefficient_α_eV_Å": 0}, "ground_state": {"method": "r²SCAN+rVV10", "program": "dft", "energy_above_hull_meV_per_atom": 108, "magnetic_order": "none"}, "notes_on_the_results": {"notes": ["Without the coupling, neither edge is a threefold level that lies clear of the other bands, so no split-off energy is given.", "The remaining notes are on the crystal's structure and ground state.", "Its volume ends 6% smaller than in the measured structure from which it began. The calculation leaves out thermal and zero-point expansion."]}, "run_times": {"this_property": ["r²SCAN single point, 2 runs (72 atoms): 5 s (18 k-points) and 18 s (80 k-points) on 16 vCPUs (AMD EPYC).", "r²SCAN single point with band energies, 3 runs (72 atoms, 18 k-points): from 13 s (bands at 46 k-points) to 15 s (bands at 15 k-points) on 16 vCPUs, summing to 43 s.", "r²SCAN+SOC single point with band energies (72 atoms, 18 k-points, with a search for the band edges over many further k-points): 25 s on 16 vCPUs (AMD EPYC).", "Together these used 24 vCPU-minutes."]}}